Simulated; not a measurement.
{"formula": "K2MnHf2Te6", "space_group": "C2/m", "property": "magnetic ordering temperature, exchange couplings and magnons", "method": {"name": "r²SCAN+rVV10 fit to collinear orders' energies, with a classical Monte Carlo", "program": "The DFT code and UppASD 6.0.2", "known_error": "On insulators in our tests, it came within a quarter of the measured ordering temperature for 8 of 17, and was mostly too high."}, "notes": ["These values belong to the calculated collinear order, which may well not be the real one, and another order would have others.", "The couplings are from the energies of collinear orders, with the relaxed crystal held. 10 runs were made, in cells of up to 22 atoms. The k-meshes have 24 to 32 points.", "The Curie–Weiss temperature is much rougher than an ordering temperature, and can have the wrong sign where couplings compete.", "A coupling's neighbours are the number of such pairs that an atom of its first site has, on average.", "With the same couplings, quantum spins S would have mean-field and Curie–Weiss temperatures (S + 1)/S times as large as these classical ones.", "For Cr, Mn, Fe and Ni, r²SCAN's couplings are about 1.2 to 2.2 times too strong (judging by Alaei et al., arXiv:2504.15764). Classical spins order too low, which partly hides that in the temperature.", "The values leave out spin–orbit coupling.", "The remaining notes are on the crystal's structure and ground state.", "Without a U, the gap in r²SCAN+rVV10 of a compound with moments on an open d shell can be several times too narrow.", "With spin–orbit coupling a gap in r²SCAN+rVV10 is usually too narrow, so it needn't be nearer the real one than the gap without.", "r²SCAN+rVV10 can choose the wrong magnetic order, or give one to a crystal that really has none."], "caution": "Some of these results are doubtful; see the notes after them.", "structure": {"cell": {"a": 7.18, "b": 12.446, "c": 8.594, "beta": 106.08}, "sites": [["K", "4g", 0, 0.1648, 0], ["Mn", "2c", 0, 0, 0.5], ["Hf", "4h", 0, 0.332, 0.5], ["Te", "4i", 0.2749, 0, 0.3012], ["Te", "8j", 0.2353, 0.1667, 0.6991]], "relaxed_in": "r²SCAN+rVV10", "starting_structure": "a calculated one from the Alexandria database"}, "values": {"neel_temperature_K": null, "mean_field_temperature_K": null, "curie_weiss_temperature_K": -21, "model_keeps_the_order": null, "magnon_bandwidth_meV": null, "mean_spins_with_what_they_induce_μB": {"Mn": 5.0}, "chief_couplings": [{"pair": "Mn–Mn", "distance_Å": 7.18, "neighbours": 2, "spins": "opposed", "J_meV": -1.08}, {"pair": "Mn–Mn", "distance_Å": 7.18, "neighbours": 4, "spins": "half opposed", "J_meV": -0.85}]}, "ground_state": {"method": "r²SCAN+rVV10", "program": "dft", "energy_above_hull_meV_per_atom": 21, "magnetic_order": "antiferromagnetic"}, "notes_on_the_results": {"notes": ["They are fitted to E = −Σ J e·e over pairs of unit vectors, so a positive J favours parallel spins. There are 3 couplings, out to 8.6 Å, which take in those of longer bonds. Of the couplings, 1 is too small to tell from none, and taken as none. The fit misses the energies by 0.17 meV per spin, where those energies span 4.0 meV per spin. So large a misfit could hide weak couplings that matter, so the results are rough.", "All of one atom's couplings add up to: Mn +2.17 meV. In such a sum each counts as positive where it favours this order. In the model, parallel spins lie 3.9 meV per spin above this order, with the structure held.", "Cooled in UppASD, the model ends in a spiral or canted state, 0.33 meV per spin below this order. That gain is 23.4% of the cooled state's energy. In that state the Mn–Mn pairs at 7.18 Å that are parallel in this order have a mean cosine of −0.38, and the Mn–Mn pairs at 7.18 Å that are opposed in this order have a mean cosine of −0.54. The gain is under twice what the fit misses its own energies by, so it doesn't show which state is really lower.", "In a classical Monte Carlo (UppASD) the cooled state orders at 3.3 K, against 11 K in mean field. Since that state isn't the collinear order that was calculated, neither of its temperatures is given as a value. In one direction its order has next to no stiffness, since its layers or chains are hardly coupled or since couplings cancel, and a lone layer or chain of such spins never quite orders. So the Monte Carlo's figure is only an estimate: the temperature at which the order spreads across the finite sample that was simulated, or across one of its layers. Whether and where the real crystal orders would depend on its anisotropy and on quantum fluctuations, which are left out.", "The remaining notes are on the crystal's structure and ground state.", "The ground state's band edges weren't searched for again with spin–orbit coupling, so its gap with that may be too wide."]}, "run_times": {"this_property": ["r²SCAN+rVV10 single point, 10 runs (22 atoms, spin-polarised): from 22 s (24 k-points) to 40 s (32 k-points) on 16 vCPUs (Intel Xeon), summing to 5.3 min.", "UppASD, classical Heisenberg Monte Carlo temperature scan with the model's ground state (2 spins and 6 couplings per cell, supercells of some thousands of spins): 51 s on 16 vCPUs (AMD EPYC).", "Together these used 98 vCPU-minutes."]}}